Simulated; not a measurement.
{"material": "amorphous SiO₂/largely crystalline HfO₂ with an oxide layer of 75% Li and 25% Eu", "family": "dipole layers between amorphous silica and largely crystalline hafnia", "design": {"dopant": "Li", "codopant": "Eu", "share": 25}, "added_cations_1e14_per_cm2": {"Eu": 1.81, "Li": 5.44}, "method": "Learned potentials made this structure. NEP89 quenched the two films, and PET-MAD relaxed them, and then, with every mass set to 25 u, melted the middle of the stack at 5000 K, held it at 3200 K for 4.5 ps, cooled it to 1400 K in 9 ps and then to 100 K, and relaxed it. r²SCAN in VASP at 420 eV (PAW, Γ point, dipole correction) then relaxed it for up to 12 steps, towards 0.12 eV/Å. Atoms tagged 0 stayed where the potentials put them, and those tagged 2 moved as one body. A threshold shift is the vacuum step of a blank, which is the same stack with a layer of HfO₂, less this stack's. The learned potential is poor for open 4f shells, so it melted Y in place of Eu, and only the DFT relaxation tells the two apart. There Eu is trivalent, with its 4f electrons held in the core, so their levels are left out of the gap. Our DFT code has no PAW file of Eu, Gd or Yb with 4f in the core, so VASP calculated these cells. The undoped ones are our DFT code's.", "check_against_measurements": "This method missed its check: for six elements, differences between mean shifts were 0.32 V off, where 0.25 was allowed and predicting no change gives 0.44. That supports a large change's direction, and not its size. The other quantities are unchecked. No measured shift was compared for Eu. No measured shift was compared for Li.", "limits": "There is no silicon channel, gate metal or fixed charge, and the layer was put at the interface by hand. The potentials have no explicit long-range electrostatics. PET-MAD's energies favour large dipoles more than r²SCAN's do, so it probably exaggerates differences between layers. The slab's free faces can set its gap. The melt's height is fixed by an assumed volume for each oxide, which the added thickness mostly repeats.", "note": "This is one small glass. Its step scatters from glass to glass by 0.6 to 1.2 V, depending on the layer, so only the mean of many is a prediction. A state's shares are of its weight inside VASP's PAW spheres, and another division would give other shares.", "zero_of_the_shifts": "The blank only adds HfO₂ to HfO₂, which should shift nothing, yet its vacuum step lies 0.26 ± 0.05 V from that of the stack with no layer, for an unknown cause. So the zero of these shifts is unsure by about that much, and those from the blank were mostly more negative than the measured ones.", "threshold_shift_of_all_cells_V": {"mean": -0.708, "standard_error": 0.075, "cells": 128, "mean_from_the_stack_with_no_layer": -0.443}, "r2SCAN": {"vacuum_step_hafnia_less_silica_eV": -1.931, "slab_gap_eV": 3.631, "highest_filled_state_shares": {"O": 0.96, "Si": 0.02, "Hf": 0.01, "Li": 0.0, "Eu": 0.0}, "lowest_empty_state_shares": {"O": 0.16, "Si": 0.0, "Hf": 0.84, "Li": 0.0, "Eu": 0.0}, "threshold_shift_V": 0.069, "largest_force_left_eV_per_angstrom": 0.107, "dopants": {"Eu": {"effective_coordination_number": 6.57, "oxygen_bond_angstrom": 2.374, "share_of_its_oxygens_on_Si": 0.36, "share_of_its_oxygens_on_Hf": 1.0}, "Li": {"effective_coordination_number": 2.75, "oxygen_bond_angstrom": 1.93, "share_of_its_oxygens_on_Si": 0.57, "share_of_its_oxygens_on_Hf": 0.79}}, "Si_O_Si_bridges": 40, "oxygens_on_one_Si": 16, "O_O_bonds": 0}, "structure_from_the_learned_potentials": {"cell_angstrom": [10.5, 10.5, 28.0], "elements": "O O O O Si O Si O O O O O Si O O Si Si Si O Si Si O O O Si O Si O O Si O O O Si O O O O O Si Si O O Si O O O O O Si Si O O O O O O Si Si O Si O O O Si Si O O Si O O Si O Hf Hf O O O O O O O O O O O O Hf O O Hf Hf O O O Hf Hf O O Hf O Hf Hf O Hf Hf Hf Hf O O Hf O Hf O O O O O O O O O O Hf O O O O Hf Hf Hf Hf O O O O Hf O Hf O O Hf O O O O O Li Li O O Li O Li Li Li Eu Eu", "tags": "01001111001000010100011011110001001000001110110010001011111100011010110121211222221112211222122211121112112111222212111121112122211212222221211111111111111111", "positions_angstrom": [[7.958, 3.794, 7.706], [6.092, 8.72, 10.171], [5.118, 6.359, 5.406], [9.864, 5.05, 6.155], [3.034, 9.302, 9.718], [0.728, 3.144, 9.827], [4.516, 4.037, 10.341], [5.091, 7.27, 12.574], [9.252, 0.925, 7.857], [0.346, 1.408, 5.724], [4.293, 3.088, 11.616], [6.62, 9.999, 7.72], [1.799, 3.466, 8.668], [5.679, 4.941, 7.495], [5.818, 0.955, 5.547], [0.883, 0.231, 11.45], [1.825, 1.175, 6.402], [3.777, 6.754, 11.58], [1.164, 7.209, 6.613], [4.845, 2.131, 6.098], [5.746, 4.946, 5.862], [6.008, 3.689, 9.739], [4.776, 0.616, 12.678], [1.703, 10.051, 6.407], [0.098, 3.045, 11.296], [1.474, 6.574, 17.178], [9.745, 5.946, 11.854], [6.686, 2.251, 12.187], [5.318, 7.782, 7.736], [0.31, 5.913, 7.187], [3.46, 8.271, 6.061], [9.052, 2.61, 11.314], [8.858, 8.914, 8.886], [5.643, 9.071, 8.669], [0.546, 9.691, 12.734], [2.117, 8.838, 8.486], [7.311, 4.863, 5.397], [4.976, 3.59, 5.346], [1.847, 2.175, 7.69], [2.095, 8.552, 6.888], [9.072, 7.353, 9.379], [10.295, 0.126, 10.252], [7.79, 0.636, 10.202], [9.296, 1.217, 6.228], [8.141, 5.681, 12.144], [3.272, 3.792, 9.309], [4.357, 10.012, 8.987], [9.771, 6.56, 8.212], [7.641, 6.649, 9.612], [6.4, 3.652, 8.179], [5.002, 7.804, 6.136], [8.697, 2.614, 5.652], [10.109, 6.846, 10.566], [8.28, 0.032, 5.678], [2.293, 10.327, 10.738], [8.354, 8.513, 11.542], [2.53, 6.259, 12.325], [9.009, 0.011, 9.235], [5.7, 7.36, 14.181], [0.887, 1.778, 12.022], [6.719, 10.214, 6.083], [3.318, 1.574, 5.824], [5.481, 2.404, 7.608], [0.082, 4.535, 11.958], [7.972, 1.456, 11.635], [8.514, 4.124, 6.209], [8.462, 0.484, 12.874], [6.064, 8.851, 5.458], [5.122, 2.173, 12.713], [4.656, 5.638, 10.727], [1.253, 4.799, 7.919], [1.62, 6.166, 15.55], [6.295, 2.533, 20.831], [6.921, 7.223, 11.332], [7.76, 2.531, 22.223], [4.912, 8.385, 15.067], [6.412, 0.733, 18.876], [1.042, 6.034, 20.834], [1.043, 9.538, 20.83], [1.045, 2.536, 20.84], [9.018, 9.546, 20.633], [3.806, 7.787, 22.59], [8.767, 9.459, 17.521], [7.24, 7.842, 13.751], [9.595, 8.388, 15.158], [6.612, 4.279, 22.653], [3.769, 9.548, 20.634], [9.467, 3.972, 16.82], [0.516, 2.633, 17.171], [3.805, 4.285, 22.6], [5.182, 7.782, 21.124], [7.765, 6.03, 22.222], [3.502, 8.036, 10.599], [1.368, 7.786, 22.642], [9.021, 2.534, 20.641], [5.176, 0.784, 21.123], [4.676, 4.337, 15.644], [2.886, 5.247, 15.253], [2.795, 0.138, 14.879], [10.426, 0.786, 21.125], [2.831, 0.702, 18.531], [10.056, 7.727, 17.093], [1.843, 9.556, 18.814], [6.618, 7.781, 22.649], [2.988, 6.089, 18.532], [9.011, 9.045, 13.286], [7.765, 9.535, 22.219], [2.319, 2.583, 18.136], [6.226, 3.71, 16.767], [0.164, 0.565, 19.037], [2.515, 6.034, 22.219], [6.292, 9.533, 20.834], [2.513, 2.535, 22.228], [9.052, 4.285, 22.597], [0.121, 7.992, 19.022], [1.361, 0.783, 22.652], [10.255, 0.597, 15.18], [8.272, 4.194, 18.473], [0.939, 9.483, 16.956], [5.967, 5.857, 14.771], [9.052, 0.783, 22.598], [5.548, 4.185, 19.135], [2.09, 4.358, 18.956], [1.21, 9.67, 14.898], [6.609, 0.784, 22.648], [8.594, 6.294, 16.928], [3.803, 0.786, 22.596], [1.364, 4.287, 22.654], [10.43, 7.786, 21.121], [9.937, 0.72, 17.16], [7.464, 9.563, 18.994], [10.429, 4.283, 21.128], [6.377, 7.957, 18.842], [9.019, 6.036, 20.637], [9.057, 7.787, 22.59], [3.772, 6.031, 20.637], [2.514, 9.538, 22.218], [3.77, 2.538, 20.642], [5.177, 4.28, 21.128], [4.539, 5.957, 17.33], [6.293, 6.029, 20.838], [6.841, 2.754, 18.392], [3.162, 8.091, 18.545], [3.512, 2.949, 16.672], [8.432, 1.987, 17.201], [4.824, 2.902, 14.162], [0.127, 5.472, 15.496], [9.009, 1.905, 14.367], [4.35, 9.974, 14.115], [1.714, 7.645, 14.842], [8.677, 3.799, 15.098], [5.436, 10.31, 11.121], [10.038, 6.932, 13.121], [3.386, 1.835, 15.075], [4.356, 7.988, 16.814], [1.346, 7.35, 12.997], [6.691, 5.845, 18.206], [8.537, 5.959, 14.55]]}, "structure_after_r2SCAN": {"cell_angstrom": [10.5, 10.5, 28.0], "elements": "O O O O Si O Si O O O O O Si O O Si Si Si O Si Si O O O Si O Si O O Si O O O Si O O O O O Si Si O O Si O O O O O Si Si O O O O O O Si Si O Si O O O Si Si O O Si O O Si O Hf Hf O O O O O O O O O O O O Hf O O Hf Hf O O O Hf Hf O O Hf O Hf Hf O Hf Hf Hf Hf O O Hf O Hf O O O O O O O O O O Hf O O O O Hf Hf Hf Hf O O O O Hf O Hf O O Hf O O O O O Li Li O O Li O Li Li Li Eu Eu", "tags": "01001111001000010100011011110001001000001110110010001011111100011010110121211222221112211222122211121112112111222212111121112122211212222221211111111111111111", "positions_angstrom": [[7.958, 3.794, 7.706], [6.102, 8.746, 10.174], [5.118, 6.359, 5.406], [9.864, 5.05, 6.155], [3.034, 9.315, 9.71], [0.712, 3.161, 9.81], [4.511, 4.059, 10.322], [5.098, 7.252, 12.553], [9.252, 0.925, 7.857], [0.346, 1.408, 5.724], [4.299, 3.154, 11.631], [6.62, 9.999, 7.72], [1.799, 3.466, 8.668], [5.679, 4.941, 7.495], [5.818, 0.955, 5.547], [0.899, 0.286, 11.401], [1.825, 1.175, 6.402], [3.773, 6.764, 11.562], [1.164, 7.209, 6.613], [4.845, 2.131, 6.098], [5.746, 4.946, 5.862], [6.002, 3.696, 9.736], [4.824, 0.685, 12.642], [1.703, 10.051, 6.407], [0.12, 3.09, 11.292], [1.474, 6.736, 17.061], [9.802, 5.994, 11.825], [6.716, 2.332, 12.188], [5.318, 7.782, 7.736], [0.31, 5.913, 7.187], [3.46, 8.271, 6.061], [9.075, 2.651, 11.317], [8.858, 8.914, 8.886], [5.643, 9.071, 8.669], [0.569, 9.748, 12.677], [2.117, 8.838, 8.486], [7.311, 4.863, 5.397], [4.976, 3.59, 5.346], [1.847, 2.175, 7.69], [2.095, 8.552, 6.888], [9.083, 7.363, 9.374], [10.298, 0.155, 10.226], [7.791, 0.681, 10.183], [9.296, 1.217, 6.228], [8.191, 5.733, 12.104], [3.27, 3.777, 9.302], [4.357, 10.012, 8.987], [9.771, 6.56, 8.212], [7.652, 6.658, 9.618], [6.4, 3.652, 8.179], [5.002, 7.804, 6.136], [8.697, 2.614, 5.652], [10.164, 6.878, 10.53], [8.28, 0.032, 5.678], [2.307, 10.375, 10.699], [8.397, 8.535, 11.463], [2.508, 6.291, 12.302], [9.002, 0.017, 9.225], [5.721, 7.458, 14.127], [0.921, 1.82, 11.992], [6.719, 10.214, 6.083], [3.318, 1.574, 5.824], [5.481, 2.404, 7.608], [0.118, 4.576, 11.96], [7.978, 1.509, 11.612], [8.514, 4.124, 6.209], [8.474, 0.516, 12.827], [6.064, 8.851, 5.458], [5.148, 2.248, 12.71], [4.626, 5.664, 10.674], [1.253, 4.799, 7.919], [1.661, 6.298, 15.436], [6.41, 2.774, 20.691], [6.941, 7.267, 11.314], [7.875, 2.771, 22.084], [4.961, 8.513, 15.007], [6.455, 0.969, 18.803], [1.157, 6.274, 20.694], [1.158, 9.778, 20.691], [1.16, 2.777, 20.701], [9.133, 9.787, 20.493], [3.921, 8.028, 22.45], [8.854, 9.66, 17.457], [7.241, 7.941, 13.643], [9.636, 8.566, 15.086], [6.728, 4.519, 22.513], [3.884, 9.788, 20.494], [9.618, 4.144, 16.738], [0.611, 2.786, 17.09], [3.92, 4.526, 22.46], [5.297, 8.022, 20.984], [7.88, 6.271, 22.082], [3.512, 8.074, 10.614], [1.483, 8.026, 22.503], [9.136, 2.775, 20.502], [5.291, 1.024, 20.983], [4.693, 4.458, 15.605], [2.978, 5.437, 15.168], [2.831, 0.267, 14.796], [10.542, 1.027, 20.986], [2.946, 0.882, 18.374], [10.117, 7.961, 17.018], [1.931, 9.772, 18.69], [6.733, 8.022, 22.509], [2.968, 6.296, 18.443], [9.034, 9.092, 13.197], [7.88, 9.775, 22.08], [2.346, 2.764, 18.151], [6.281, 3.874, 16.676], [0.318, 0.812, 18.925], [2.63, 6.274, 22.08], [6.407, 9.773, 20.694], [2.628, 2.775, 22.088], [9.167, 4.526, 22.457], [0.232, 8.214, 18.923], [1.476, 1.024, 22.512], [10.334, 0.788, 15.101], [8.384, 4.377, 18.356], [1.001, 9.669, 16.858], [6.022, 5.993, 14.798], [9.167, 1.023, 22.458], [5.657, 4.391, 19.028], [2.042, 4.579, 18.877], [1.235, 9.831, 14.799], [6.724, 1.024, 22.509], [8.759, 6.456, 16.832], [3.918, 1.027, 22.456], [1.479, 4.528, 22.515], [10.545, 8.027, 20.981], [10.032, 0.912, 17.059], [7.502, 9.808, 18.869], [10.544, 4.523, 20.989], [6.417, 8.212, 18.739], [9.134, 6.277, 20.497], [9.172, 8.028, 22.45], [3.887, 6.272, 20.497], [2.629, 9.778, 22.078], [3.885, 2.779, 20.502], [5.292, 4.52, 20.988], [4.519, 6.108, 17.28], [6.408, 6.27, 20.698], [6.944, 2.958, 18.288], [3.201, 8.28, 18.425], [3.523, 3.163, 16.682], [8.51, 2.116, 17.181], [4.856, 2.991, 14.16], [0.243, 5.473, 15.361], [9.032, 2.024, 14.309], [4.384, 10.087, 14.082], [1.714, 7.792, 14.749], [8.739, 3.857, 15.087], [5.418, 10.395, 11.048], [10.073, 7.027, 13.066], [3.428, 1.947, 15.134], [4.358, 8.135, 16.739], [1.371, 7.523, 12.88], [6.768, 6.06, 18.05], [8.55, 6.016, 14.488]]}, "run_times": ["melt and quench of 2 cells with the learned potential PET-MAD, 64 runs (158 atoms): 2,385 to 8,023 s each on 4 vCPUs (AMD EPYC, Intel Xeon).", "r²SCAN relaxation in VASP, 128 runs (158 atoms): 841 to 3,343 s each on 16 vCPUs (AMD EPYC, Intel Xeon).", "HSE06 single point in VASP, 4 runs (158 atoms): 1,158 to 1,667 s each on 16 vCPUs (AMD EPYC, Intel Xeon)."]}